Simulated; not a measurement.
{"formula": "CsMn(PO4)2", "space_group": "C2/m", "property": "magnetic ground state among collinear orders", "method": {"name": "r²SCAN+U (U = 1.7 eV on Mn)", "program": "dft", "known_error": "On oxides and halides with a U in our tests, it told rightly whether a magnet has a net moment or is an antiferromagnet in 158 of 184, missed measured ordered moments by 0.3 μB on average, and gave an order to 10 of 11 that really have none. Its competing phases and elements may have used any of our builds. Put on one zero, their energies agreed within 0.13 meV per atom in nine of ten, but about one magnetic run in fifty ended in another state."}, "notes": ["The moments are spins alone, and a site's is that within a sphere whose radius is about 0.4 of its atom's shortest bond.", "A label such as O1 counts that element's sites, in the structure's order.", "In our tests on oxides, the gap in r²SCAN with a U missed measured ones by 0.5 eV on average, and was about as often too wide as too narrow."], "caution": "Some of these results are doubtful; see the notes after them.", "values": {"magnetic_order": "antiferromagnetic", "kind_of_order_is_decided_in_this_method": false, "net_moment_μB_per_formula_unit": 0.0, "site_moments_μB": {"Mn": [2.5, -2.5], "O1": [0.03, -0.03], "O2": [0.14, -0.14], "O3": [0.11, -0.11]}, "list_of_orders": [{"order": "the ground state's order (spins opposed in all of the Mn–Mn pairs at 4.79 Å, none at 5.17 Å and all at 8.71 Å)", "energy_meV_per_magnetic_atom": -3.3}, {"order": "parallel spins", "energy_meV_per_magnetic_atom": 0}, {"order": "spins opposed in none of the Mn–Mn pairs at 4.79 Å, none at 5.17 Å and all at 8.71 Å", "energy_meV_per_magnetic_atom": 0.3}, {"order": "spins opposed in all of the Mn–Mn pairs at 4.79 Å, none at 5.17 Å and none at 8.71 Å", "energy_meV_per_magnetic_atom": 32}]}, "structure": {"cell": {"a": 8.068, "b": 5.174, "c": 8.709, "beta": 95.31}, "sites": [["Cs", "2a", 0, 0, 0], ["Mn", "2c", 0, 0, 0.5], ["P", "4i", 0.3709, 0, 0.6695], ["O", "4i", 0.2298, 0, 0.5398], ["O", "4i", 0.3231, 0, 0.8324], ["O", "8j", 0.0165, 0.2594, 0.3486]], "relaxed_in": "r²SCAN+U (U = 1.7 eV on Mn)", "starting_structure": "a calculated one from the Alexandria database"}, "ground_state": {"method": "r²SCAN+U", "program": "dft", "energy_above_hull_meV_per_atom": 65}, "notes_on_the_results": {"notes": ["By their coarse meshes of k-points, the list's energies can be several meV off.", "By learned potentials' estimate, a mixture with CsMnP₂O₇ (structure by analogy, space group P2_1/c), which is large and not calculated here, lies about 10 meV per atom below the lowest calculated mixture of competing phases. That is too little for an estimate to count, so the energy above the hull may be too low. The estimate rests on a structure that a learned potential relaxed, and DFT didn't.", "The magnetic order is undecided, since the lowest states are too close to rank with confidence. One of them has a net moment of 4.0 μB per formula unit, and the values are for another. Spins are opposed in all of the Mn–Mn pairs at 4.79 Å and in none at 5.17 Å.", "This is the lowest state found from 12 collinear starts. The list's distances and energies, per Mn, are from rougher runs with fewer k-points, on the structure relaxed from parallel spins. With the full k-points, and relaxed only where that promised a gain, this state lies 3.4 meV per Mn below parallel spins. Relaxing this order promised next to no gain, so its structure is the one to which the parallel start relaxed. The list leaves out further states, from +63 up.", "The electrons with a U may settle in several states, and this is the lowest that a search found in this cell."]}}